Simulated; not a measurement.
{"formula": "BaZn(BO3)F", "space_group": "P-6", "property": "point defect", "of": {"defect": "Be on B's site"}, "method": {"name": "r²SCAN supercell at one k-point, searched from several starting structures in PBEsol, corrected for its size, and set against HSE06's band edges", "program": "VASP 6.6.1, with our DFT code for the band edges and the permittivity, and pydefect 0.10.1 for the correction", "known_error": "Twenty-four acceptors' levels were 0.26 eV from measured ones on average, and mostly too deep; formation energies were 0.5 eV off for Schottky and Frenkel pairs, nearly all in halides, and a like calculation of neutral oxygen vacancies was 0.8 eV off."}, "notes": ["Charges from +3 to −1 were calculated, in a supercell of 56 atoms whose images lie 10.0 Å apart. There, at one mean-value k-point, away from Γ, VASP relaxed 15 defect structures with PBEsol, and then, with r²SCAN, the best at each charge that the defect held. A relaxation stops, often at its first step in the second functional, once it is predicted to gain under 4 meV more in the first or 8 meV in the second, and that gain is counted. One that runs out of steps may have up to 50 meV left. The size correction (after Kumagai and Oba) uses a static permittivity of 8.9 to 11.7 by axis.", "This Be has no valence electron left to give once the defect's charge is −1, so at +1 the further holes are on the host's atoms. Only the nearest neighbours are listed, so longer bonds may be left out.", "The remaining notes are on the crystal's structure and ground state.", "The gap in r²SCAN is typically 20 to 30% too narrow, by our tests."], "caution": "Some of these results are doubtful; see the notes after them.", "values": {"stable_charges": null, "transition_levels": null, "formation_energy_with_fermi_level_at_valence_band_top_eV": null, "formation_energy_with_fermi_level_in_mid_gap_eV": null}, "structure": {"cell": {"a": 5.062, "c": 4.294}, "sites": [["Ba", "1a", 0, 0, 0], ["Zn", "1d", "1/3", "2/3", 0.5], ["B", "1f", "2/3", "1/3", 0.5], ["O", "3k", 0.3837, 0.074, 0.5], ["F", "1c", "1/3", "2/3", 0]], "relaxed_in": "r²SCAN", "starting_structure": "a measured one from the Crystallography Open Database"}, "ground_state": {"method": "r²SCAN", "program": "our DFT code", "energy_above_hull_meV_per_atom": 8, "magnetic_order": "none"}, "notes_on_the_results": {"notes": ["The band edges are HSE06's, by our DFT code, 5.5 eV apart. Aligned by the mean electrostatic potential, HSE06's valence-band top lies 0.88 eV below r²SCAN's, and its conduction-band bottom 0.38 eV above r²SCAN's, whose gap is 4.21 eV with the supercell's settings. Unless it is said below, a deep level stays put while those edges move, so its depth changes by that edge's shift.", "The defect's levels aren't settled, since at a charge of +3 a run didn't finish or didn't settle.", "The study goes on without counting those runs of the defect, so none of the numbers below is settled. That leaves no calculated state at a charge of +3, though one there may be stable. It may lie far lower, so any formation energy below may be far too high, and any charge beyond those that were calculated is a guess. As the Fermi level rises through the gap, the defect's charge goes from +1 to 0, then −1. (+1/0) isn't settled: it comes out 0.77 eV above the valence-band top and 4.71 eV below the conduction-band bottom, but would move towards the trapped hole's level by as much as that one is too deep. The crossing (+1/−1) doesn't depend on that, and lies 1.20 eV above the valence-band top. (0/−1) lies 1.63 eV above the valence-band top and 3.84 eV below the conduction-band bottom: its hole traps itself on a single O (one with 2 Ba, 1 Be and 1 Zn neighbours). That comes from the closed shell's own orbital, counted from the band edge, which avoids the self-interaction that spreads such a carrier. This level moves with that edge, so HSE06's shift is no part of its depth. A missing state could only deepen the acceptor level.", "At a charge of −1, it has 3 O at 1.52 Å, where B had 3 O at 1.38 Å. At a charge of +1, it has 3 O at 1.47 to 1.63 Å and 1 F at 1.60 Å, where B had 3 O at 1.38 Å, and one F atom has moved 2.1 Å towards the defect's site, and two O have formed a bond of 1.53 Å. At a charge of 0 the defect has the trapped hole. 56% of its orbital is on one O, with 17% on another O and 13% in all on two Zn nearby. The first O's bond to Be, of 1.52 Å, lengthens by 0.01 Å, its bond to Zn, of 1.89 Å, lengthens by 0.02 Å, and its 2 bonds to Ba, of 2.67 Å, lengthen by between 0.23 and 0.26 Å. The O moves 0.25 Å relative to those neighbours.", "Formation energy, not settled: 1.35 eV with the Fermi level in mid-gap (1.69 eV at the valence-band top and −1.38 eV at the conduction-band bottom), under the conditions of growth that favour the defect most, with chemical potentials, counted from the elements at 0 K, of −4.97 eV for Be and −5.19 eV for B, in equilibrium with O₂ gas at 1000 K and 1 bar, solid BaF₂ from the Materials Project, solid ZnO from the Materials Project, solid Ba₃B₆O₁₁F₂ from the Materials Project, solid Ba₅Zn₂(BO₃)₄F₂ from the Materials Project and solid BaBe₂(BO₃)₂ from the Materials Project. Where the energy is below zero, the defect would form until it had moved the Fermi level. These energies put the crystal 8 meV per atom above its competing phases of other formulas, which is within the functional's error, so it is taken as level with them, which narrows the chemical potentials' range or fixes them.", "At a charge of 0 the defect can capture an electron from the conduction-band bottom, which frees 3.84 eV. Its luminescence isn't settled, since its levels aren't, so these numbers are only for information. The atoms then move, by 2.9 amu^½ Å in mass-weighted distance, and give 1.25 eV to phonons, so the emission peaks at 2.58 eV. Of that relaxation, 0.53 eV is the correction for the cell's size, mostly for the ions' polarisation beyond it. The motion and its forces are only those within the cell. By the forces that set off that motion, the phonons' mean energy is 63 meV, and so the Huang–Rhys factor is 20. That makes the band 0.66 eV wide at half its height in the cold, and 0.72 eV at 300 K. The two states' parabolas cross 1.3 eV up, which is the classical barrier to capture without light. Any error in HSE06's gap passes into these energies.", "At a charge of +3 at least one starting structure didn't settle, or rearranged the whole cell, and is left out.", "These further numbers aren't settled. A state at a charge of +2 isn't counted, since this method can't put a further, loosely held hole on the same footing as the trapped first one. If it is counted, then by r²SCAN's own states, at +3, +2, +1, 0 and −1, without the trapped one, (+2/+1) lies 0.47 eV above the valence-band top."]}, "run_times": {"this_property": ["Our DFT code, r²SCAN single point (7 atoms, 150 k-points): 5 s on 4 vCPUs (Intel Xeon 6975P-C).", "Our DFT code, HSE06 single point with band energies (7 atoms, 80 k-points, bands at 3 k-points): 20 s on 16 vCPUs (AMD EPYC).", "Our DFT code, r²SCAN single point with band energies (7 atoms, 252 k-points, bands at 4 k-points): 7 s on 4 vCPUs (AMD EPYC).", "Our DFT code, r²SCAN DFPT Γ-point phonons, permittivity and Born charges with their ground state (7 atoms, 150 k-points, further k-points of its own for the field's response): 10 s on 16 vCPUs (AMD EPYC).", "pydefect, finite-size charge corrections, 21 runs: 2 to 4 s each on 4 vCPUs (AMD EPYC), summing to 59 s.", "Its runs, timed or not, include those on the perfect crystal, and any on an element, but not those behind its hull of competing phases."]}}